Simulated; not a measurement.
{"formula": "YCrGeO5", "space_group": "Pbam", "property": "infrared spectrum", "method": {"name": "r²SCAN+U (U = 1 eV on Cr), from the harmonic vibrations at Γ and the Born charges, with those charges from Berry phases, and with the electronic permittivity in HSE06", "program": "dft", "known_error": "In our tests of r²SCAN on 200 measured infrared and Raman lines of 41 crystals, half of the frequencies were within 1.6% and nine in ten within 7%, soft ones worst, but no intensity was compared with a measurement; none of those tests was on a magnet."}, "notes": ["By symmetry, the optical modes are 13Ag + 13B1g + 11B2g + 11B3g, seen in Raman spectra alone; 8B1u + 14B2u + 14B3u, seen in infrared spectra alone; and 9Au, seen in neither.", "Only a few kinds of bond are examined in naming a mode's motion, so it may also stretch others.", "The lines are at their harmonic, transverse frequencies. Stability away from Γ wasn't calculated. Intensities are areas, averaged over directions and for a mole of the formula as it's written. A relative one has the largest as 100, and is null where symmetry forbids the line. Brackets give the direction of the field that is absorbed. Only the main shares of the kinetic energy are given.", "The remaining notes are on the crystal's structure and ground state.", "In our tests on oxides, the gap in r²SCAN with a U missed measured ones by 0.5 eV on average, and was about as often too wide as too narrow.", "r²SCAN+U can choose the wrong magnetic order, or give one to a crystal that really has none."], "caution": "Some of these results are doubtful; see the notes after them.", "structure": {"cell": {"a": 7.365, "b": 8.424, "c": 5.688}, "sites": [["Y", "4g", 0.1447, 0.3259, 0], ["Cr", "4e", 0, 0, 0.2522], ["Ge", "4h", 0.1136, 0.644, 0.5], ["O", "4f", 0, 0.5, 0.2872], ["O", "4g", 0.1693, 0.0556, 0], ["O", "4h", 0.1622, 0.0768, 0.5], ["O", "8i", 0.1056, 0.783, 0.252]], "relaxed_in": "r²SCAN+U (U = 1 eV on Cr)", "starting_structure": "a calculated one from the Materials Project"}, "values": {"infrared_active_lines": 36, "strongest_line_cm-1": 478, "its_intensity_km_per_mol": 866, "total_intensity_km_per_mol": 6039, "highest_polar_longitudinal_frequency_cm-1": 880, "lines": [{"frequency_cm-1": 108, "symmetry": "B2u (∥ b)", "relative_intensity": 0, "raman_active": false, "kinetic_energy": "O 53%, Y 18%, Cr 18%"}, {"frequency_cm-1": 119, "symmetry": "B2g", "relative_intensity": null, "raman_active": true, "kinetic_energy": "Y 61%, Ge 24%"}, {"frequency_cm-1": 138, "symmetry": "B3u (∥ a)", "relative_intensity": 1, "raman_active": false, "kinetic_energy": "Ge 35%, Y 25%, O 24%"}, {"frequency_cm-1": 141, "symmetry": "B3g", "relative_intensity": null, "raman_active": true, "kinetic_energy": "Y 92%"}, {"frequency_cm-1": 143, "symmetry": "Ag", "relative_intensity": null, "raman_active": true, "kinetic_energy": "Y 91%"}, {"frequency_cm-1": 151, "symmetry": "Au", "relative_intensity": null, "raman_active": false, "kinetic_energy": "Y 81%"}, {"frequency_cm-1": 154, "symmetry": "B3u (∥ a)", "relative_intensity": 9, "raman_active": false, "kinetic_energy": "Y 49%, Ge 32%"}, {"frequency_cm-1": 165, "symmetry": "Au", "relative_intensity": null, "raman_active": false, "kinetic_energy": "Cr 64%, O 34%"}, {"frequency_cm-1": 168, "symmetry": "B3g", "relative_intensity": null, "raman_active": true, "kinetic_energy": "O 83%"}, {"frequency_cm-1": 171, "symmetry": "B1u (∥ c)", "relative_intensity": 15, "raman_active": false, "kinetic_energy": "Cr 39%, Y 36%, O 22%"}, {"frequency_cm-1": 173, "symmetry": "Ag", "relative_intensity": null, "raman_active": true, "kinetic_energy": "Y 84%"}, {"frequency_cm-1": 175, "symmetry": "B1g", "relative_intensity": null, "raman_active": true, "kinetic_energy": "O 84%", "motion": "turns Ge₂O₈ groups"}, {"frequency_cm-1": 179, "symmetry": "B1g", "relative_intensity": null, "raman_active": true, "kinetic_energy": "Y 61%, Ge 22%"}, {"frequency_cm-1": 179, "symmetry": "B2u (∥ b)", "relative_intensity": 3, "raman_active": false, "kinetic_energy": "Y 52%, Ge 39%"}, {"frequency_cm-1": 179, "symmetry": "B2u (∥ b)", "relative_intensity": 8, "raman_active": false, "kinetic_energy": "Y 46%, Ge 27%, O 15%"}, {"frequency_cm-1": 184, "symmetry": "B2g", "relative_intensity": null, "raman_active": true, "kinetic_energy": "O 49%, Y 19%, Ge 17%"}, {"frequency_cm-1": 186, "symmetry": "B3u (∥ a)", "relative_intensity": 9, "raman_active": false, "kinetic_energy": "O 41%, Y 36%, Ge 18%"}, {"frequency_cm-1": 188, "symmetry": "B3g", "relative_intensity": null, "raman_active": true, "kinetic_energy": "Ge 62%, O 31%"}, {"frequency_cm-1": 198, "symmetry": "B3u (∥ a)", "relative_intensity": 3, "raman_active": false, "kinetic_energy": "Y 49%, O 43%"}, {"frequency_cm-1": 203, "symmetry": "Au", "relative_intensity": null, "raman_active": false, "kinetic_energy": "Ge 48%, O 35%, Y 17%", "motion": "shifts Ge₂O₈ groups"}, {"frequency_cm-1": 212, "symmetry": "B2u (∥ b)", "relative_intensity": 1, "raman_active": false, "kinetic_energy": "O 42%, Y 38%, Ge 17%"}, {"frequency_cm-1": 216, "symmetry": "B2g", "relative_intensity": null, "raman_active": true, "kinetic_energy": "O 49%, Ge 27%, Cr 18%"}, {"frequency_cm-1": 226, "symmetry": "B1g", "relative_intensity": null, "raman_active": true, "kinetic_energy": "Y 95%"}, {"frequency_cm-1": 227, "symmetry": "Ag", "relative_intensity": null, "raman_active": true, "kinetic_energy": "O 79%", "motion": "bends Ge₂O₈ groups"}, {"frequency_cm-1": 239, "symmetry": "Ag", "relative_intensity": null, "raman_active": true, "kinetic_energy": "Ge 74%, O 19%", "motion": "turns Ge₂O₈ groups"}, {"frequency_cm-1": 256, "symmetry": "B1u (∥ c)", "relative_intensity": 16, "raman_active": false, "kinetic_energy": "Ge 33%, Y 31%, O 29%"}, {"frequency_cm-1": 263, "symmetry": "B3g", "relative_intensity": null, "raman_active": true, "kinetic_energy": "O 44%, Cr 42%"}, {"frequency_cm-1": 271, "symmetry": "B1g", "relative_intensity": null, "raman_active": true, "kinetic_energy": "Ge 47%, O 33%, Y 17%", "motion": "bends Ge₂O₈ groups"}, {"frequency_cm-1": 276, "symmetry": "B2g", "relative_intensity": null, "raman_active": true, "kinetic_energy": "O 49%, Cr 41%"}, {"frequency_cm-1": 277, "symmetry": "B2u (∥ b)", "relative_intensity": 2, "raman_active": false, "kinetic_energy": "O 48%, Cr 35%"}, {"frequency_cm-1": 282, "symmetry": "B3g", "relative_intensity": null, "raman_active": true, "kinetic_energy": "Cr 57%, O 42%"}, {"frequency_cm-1": 287, "symmetry": "B3u (∥ a)", "relative_intensity": 9, "raman_active": false, "kinetic_energy": "O 47%, Cr 34%, Ge 16%"}, {"frequency_cm-1": 295, "symmetry": "Au", "relative_intensity": null, "raman_active": false, "kinetic_energy": "O 96%", "motion": "bends Ge₂O₈ groups"}, {"frequency_cm-1": 295, "symmetry": "B1u (∥ c)", "relative_intensity": 0, "raman_active": false, "kinetic_energy": "O 96%", "motion": "bends Ge₂O₈ groups"}, {"frequency_cm-1": 301, "symmetry": "B2g", "relative_intensity": null, "raman_active": true, "kinetic_energy": "Cr 60%, O 39%"}, {"frequency_cm-1": 315, "symmetry": "B1g", "relative_intensity": null, "raman_active": true, "kinetic_energy": "Ge 71%, O 19%", "motion": "bends Ge₂O₈ groups"}, {"frequency_cm-1": 330, "symmetry": "B2u (∥ b)", "relative_intensity": 51, "raman_active": false, "kinetic_energy": "O 73%, Ge 15%", "motion": "bends Ge₂O₈ groups"}, {"frequency_cm-1": 336, "symmetry": "Ag", "relative_intensity": null, "raman_active": true, "kinetic_energy": "O 81%", "motion": "bends Ge₂O₈ groups"}, {"frequency_cm-1": 338, "symmetry": "B3u (∥ a)", "relative_intensity": 0, "raman_active": false, "kinetic_energy": "O 47%, Cr 40%"}, {"frequency_cm-1": 340, "symmetry": "Ag", "relative_intensity": null, "raman_active": true, "kinetic_energy": "Ge 58%, O 19%, Cr 15%", "motion": "bends Ge₂O₈ groups"}, {"frequency_cm-1": 340, "symmetry": "B2g", "relative_intensity": null, "raman_active": true, "kinetic_energy": "O 62%, Cr 24%"}, {"frequency_cm-1": 350, "symmetry": "B3g", "relative_intensity": null, "raman_active": true, "kinetic_energy": "O 55%, Cr 40%"}, {"frequency_cm-1": 360, "symmetry": "B2u (∥ b)", "relative_intensity": 5, "raman_active": false, "kinetic_energy": "O 44%, Cr 34%, Ge 15%"}, {"frequency_cm-1": 367, "symmetry": "B3u (∥ a)", "relative_intensity": 36, "raman_active": false, "kinetic_energy": "O 67%, Ge 17%, Cr 15%", "motion": "bends Ge₂O₈ groups"}, {"frequency_cm-1": 390, "symmetry": "B1g", "relative_intensity": null, "raman_active": true, "kinetic_energy": "Cr 53%, O 32%"}, {"frequency_cm-1": 392, "symmetry": "Au", "relative_intensity": null, "raman_active": false, "kinetic_energy": "O 93%"}, {"frequency_cm-1": 395, "symmetry": "B3u (∥ a)", "relative_intensity": 33, "raman_active": false, "kinetic_energy": "O 77%, Ge 21%", "motion": "bends Ge₂O₈ groups"}, {"frequency_cm-1": 398, "symmetry": "Ag", "relative_intensity": null, "raman_active": true, "kinetic_energy": "Cr 44%, O 29%, Ge 27%"}, {"frequency_cm-1": 403, "symmetry": "B1u (∥ c)", "relative_intensity": 0, "raman_active": false, "kinetic_energy": "O 95%"}, {"frequency_cm-1": 412, "symmetry": "B1g", "relative_intensity": null, "raman_active": true, "kinetic_energy": "O 75%, Ge 20%"}, {"frequency_cm-1": 420, "symmetry": "Ag", "relative_intensity": null, "raman_active": true, "kinetic_energy": "O 96%"}, {"frequency_cm-1": 438, "symmetry": "B2u (∥ b)", "relative_intensity": 36, "raman_active": false, "kinetic_energy": "O 71%, Cr 19%"}, {"frequency_cm-1": 447, "symmetry": "B3g", "relative_intensity": null, "raman_active": true, "kinetic_energy": "O 63%, Cr 28%", "motion": "stretches Cr–O"}, {"frequency_cm-1": 451, "symmetry": "B2u (∥ b)", "relative_intensity": 30, "raman_active": false, "kinetic_energy": "O 84%"}, {"frequency_cm-1": 454, "symmetry": "B2g", "relative_intensity": null, "raman_active": true, "kinetic_energy": "O 64%, Cr 22%"}, {"frequency_cm-1": 478, "symmetry": "Au", "relative_intensity": null, "raman_active": false, "kinetic_energy": "O 76%, Ge 24%", "motion": "stretches Ge–O"}, {"frequency_cm-1": 478, "symmetry": "B1u (∥ c)", "relative_intensity": 100, "raman_active": false, "kinetic_energy": "O 68%, Ge 30%", "motion": "stretches Ge–O"}, {"frequency_cm-1": 478, "symmetry": "B3u (∥ a)", "relative_intensity": 17, "raman_active": false, "kinetic_energy": "O 93%", "motion": "bends Ge₂O₈ groups"}, {"frequency_cm-1": 479, "symmetry": "B3g", "relative_intensity": null, "raman_active": true, "kinetic_energy": "O 97%", "motion": "stretches Cr–O"}, {"frequency_cm-1": 483, "symmetry": "B2g", "relative_intensity": null, "raman_active": true, "kinetic_energy": "O 95%", "motion": "stretches Ge–O antisymmetrically"}, {"frequency_cm-1": 489, "symmetry": "B2g", "relative_intensity": null, "raman_active": true, "kinetic_energy": "O 97%", "motion": "stretches Cr–O"}, {"frequency_cm-1": 491, "symmetry": "B2u (∥ b)", "relative_intensity": 59, "raman_active": false, "kinetic_energy": "O 85%", "motion": "bends Ge₂O₈ groups"}, {"frequency_cm-1": 494, "symmetry": "Ag", "relative_intensity": null, "raman_active": true, "kinetic_energy": "O 99%", "motion": "bends Ge₂O₈ groups"}, {"frequency_cm-1": 496, "symmetry": "B3g", "relative_intensity": null, "raman_active": true, "kinetic_energy": "O 97%"}, {"frequency_cm-1": 497, "symmetry": "B1g", "relative_intensity": null, "raman_active": true, "kinetic_energy": "O 93%"}, {"frequency_cm-1": 511, "symmetry": "B3u (∥ a)", "relative_intensity": 1, "raman_active": false, "kinetic_energy": "O 82%, Cr 17%"}, {"frequency_cm-1": 535, "symmetry": "B2g", "relative_intensity": null, "raman_active": true, "kinetic_energy": "O 88%", "motion": "stretches Cr–O"}, {"frequency_cm-1": 535, "symmetry": "B1u (∥ c)", "relative_intensity": 88, "raman_active": false, "kinetic_energy": "O 70%, Cr 30%", "motion": "stretches Cr–O"}, {"frequency_cm-1": 539, "symmetry": "Au", "relative_intensity": null, "raman_active": false, "kinetic_energy": "O 70%, Cr 30%", "motion": "stretches Cr–O"}, {"frequency_cm-1": 545, "symmetry": "B3u (∥ a)", "relative_intensity": 21, "raman_active": false, "kinetic_energy": "O 66%, Cr 30%", "motion": "stretches Cr–O"}, {"frequency_cm-1": 551, "symmetry": "B1g", "relative_intensity": null, "raman_active": true, "kinetic_energy": "O 98%"}, {"frequency_cm-1": 551, "symmetry": "B3g", "relative_intensity": null, "raman_active": true, "kinetic_energy": "O 91%", "motion": "bends Ge₂O₈ groups"}, {"frequency_cm-1": 563, "symmetry": "B1g", "relative_intensity": null, "raman_active": true, "kinetic_energy": "O 75%, Cr 23%", "motion": "stretches Cr–O"}, {"frequency_cm-1": 564, "symmetry": "Au", "relative_intensity": null, "raman_active": false, "kinetic_energy": "O 92%", "motion": "stretches Cr–O"}, {"frequency_cm-1": 569, "symmetry": "B2u (∥ b)", "relative_intensity": 26, "raman_active": false, "kinetic_energy": "O 86%", "motion": "stretches Ge–O"}, {"frequency_cm-1": 579, "symmetry": "Ag", "relative_intensity": null, "raman_active": true, "kinetic_energy": "O 83%, Cr 17%", "motion": "stretches Cr–O"}, {"frequency_cm-1": 600, "symmetry": "B2u (∥ b)", "relative_intensity": 8, "raman_active": false, "kinetic_energy": "O 76%, Cr 18%"}, {"frequency_cm-1": 602, "symmetry": "B1u (∥ c)", "relative_intensity": 2, "raman_active": false, "kinetic_energy": "O 97%", "motion": "bends Ge₂O₈ groups"}, {"frequency_cm-1": 622, "symmetry": "B3u (∥ a)", "relative_intensity": 6, "raman_active": false, "kinetic_energy": "O 89%"}, {"frequency_cm-1": 665, "symmetry": "B1u (∥ c)", "relative_intensity": 15, "raman_active": false, "kinetic_energy": "O 95%", "motion": "stretches Ge–O antisymmetrically"}, {"frequency_cm-1": 670, "symmetry": "B1g", "relative_intensity": null, "raman_active": true, "kinetic_energy": "O 98%", "motion": "stretches Ge–O symmetrically"}, {"frequency_cm-1": 676, "symmetry": "Ag", "relative_intensity": null, "raman_active": true, "kinetic_energy": "O 98%", "motion": "stretches Ge–O symmetrically"}, {"frequency_cm-1": 681, "symmetry": "B3g", "relative_intensity": null, "raman_active": true, "kinetic_energy": "O 95%", "motion": "stretches Ge–O antisymmetrically"}, {"frequency_cm-1": 684, "symmetry": "B2g", "relative_intensity": null, "raman_active": true, "kinetic_energy": "O 95%", "motion": "stretches Ge–O antisymmetrically"}, {"frequency_cm-1": 685, "symmetry": "Au", "relative_intensity": null, "raman_active": false, "kinetic_energy": "O 98%", "motion": "stretches Cr–O"}, {"frequency_cm-1": 696, "symmetry": "Ag", "relative_intensity": null, "raman_active": true, "kinetic_energy": "O 93%", "motion": "stretches Ge–O"}, {"frequency_cm-1": 700, "symmetry": "B2u (∥ b)", "relative_intensity": 21, "raman_active": false, "kinetic_energy": "O 94%", "motion": "stretches Ge–O"}, {"frequency_cm-1": 705, "symmetry": "B3u (∥ a)", "relative_intensity": 20, "raman_active": false, "kinetic_energy": "O 94%", "motion": "stretches Ge–O"}, {"frequency_cm-1": 740, "symmetry": "B1g", "relative_intensity": null, "raman_active": true, "kinetic_energy": "O 92%", "motion": "stretches Ge–O"}, {"frequency_cm-1": 826, "symmetry": "B2u (∥ b)", "relative_intensity": 5, "raman_active": false, "kinetic_energy": "O 92%", "motion": "stretches Ge–O"}, {"frequency_cm-1": 829, "symmetry": "B3u (∥ a)", "relative_intensity": 40, "raman_active": false, "kinetic_energy": "O 91%", "motion": "stretches Ge–O"}, {"frequency_cm-1": 851, "symmetry": "Ag", "relative_intensity": null, "raman_active": true, "kinetic_energy": "O 93%", "motion": "stretches Ge–O"}, {"frequency_cm-1": 867, "symmetry": "B1g", "relative_intensity": null, "raman_active": true, "kinetic_energy": "O 91%", "motion": "stretches Ge–O"}]}, "ground_state": {"method": "r²SCAN+U", "program": "dft", "energy_above_hull_meV_per_atom": 0, "magnetic_order": "antiferromagnetic"}, "notes_on_the_results": {"notes": ["Those differ slightly, which adds to the error of any difference between the runs, and can by itself fail a check.", "The field's k-mesh was a little too coarse. So HSE06's response is corrected by half of the change that PBEsol+U shows from that mesh to a converged one, since HSE06's electronic permittivity changed by about that share in our tests. Uncorrected, the mean electronic permittivity is 4.00. In our tests HSE06's electronic permittivity was 5% below the measured one in MnO, and 7 to 25% below PBEsol+U's in four oxides.", "The second strongest line, at 535 cm⁻¹, is 88% as strong as the strongest, so a small error could make them change places.", "The Born charges, as means over directions and each element's atoms, are 3.90 for Y, 2.94 for Cr, 3.90 for Ge and −2.15 for O. A line's dipole needn't follow from the mean Born charges, since their principal values run from 2.41 to 3.45 for Cr and from −2.94 to −1.17 for O."]}, "run_times": {"this_property": ["r²SCAN+U finite-difference Γ-point phonons with their ground state (32 atoms, 24 k-points, spin-polarised): 23 min on 16 vCPUs (Intel Xeon).", "r²SCAN+U single point with Berry-phase polarisation (32 atoms, 36 k-points, spin-polarised): 89 s on 4 vCPUs (Intel Xeon).", "r²SCAN+U single point with Berry-phase polarisation, 28 runs (32 atoms, 36 k-points, spin-polarised): 16 to 61 s each on 16 vCPUs, summing to 18 min.", "HSE06 single point (32 atoms, 8 k-points, spin-polarised): 78 s on 16 vCPUs (Intel Xeon).", "HSE06 DFPT permittivity and Born charges with their ground state (32 atoms, 8 k-points, spin-polarised): 33 min on 16 vCPUs (Intel Xeon).", "PBEsol+U single point (32 atoms, 24 k-points, spin-polarised): 32 s on 4 vCPUs (AMD EPYC).", "PBEsol+U single point (32 atoms, 120 k-points, spin-polarised): 48 s on 16 vCPUs (Intel Xeon).", "PBEsol+U single point with band energies, 3 runs (32 atoms, 120 k-points, spin-polarised): from 35 s (bands at 21 k-points) to 87 s (bands at 29 k-points) on 16 vCPUs, summing to 2.7 min.", "PBEsol+U DFPT permittivity and Born charges with their ground state (32 atoms, 8 k-points, spin-polarised): 3.5 min on 16 vCPUs (Intel Xeon).", "PBEsol+U DFPT permittivity and Born charges with their ground state (32 atoms, 24 k-points, further k-points of its own for the field's response, spin-polarised): 82 s on 16 vCPUs (Intel Xeon).", "Together these used 23 vCPU-hours."]}}